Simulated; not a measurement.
{"formula": "ScB2", "space_group": "P6/mmm", "property": "dilute substitutional solute", "of": {"solute": "Al"}, "method": {"name": "r²SCAN supercell, relaxed in a fixed cell and corrected for its strain", "program": "dft", "known_error": "In pure non-magnetic metals, plain r²SCAN missed 22 measured heats of solution by 0.13 eV on average and up to 0.5, 32 changes of volume by 0.6 Å³ and up to 3.8, with transition metals' the worst, and 18 bindings with a vacancy by 0.07 eV and up to 0.2, and all three heats at saturation were 0.3 to 0.7 eV too high; no compound was checked."}, "notes": ["One atom of Al took the place of one of Sc or B in a supercell of 81 atoms that repeats every 9.4 Å, and the atoms were relaxed in the fixed cell. Each of two unlike sites was calculated."], "structure": {"cell": {"a": 3.142, "c": 3.526}, "sites": [["Sc", "1a", 0, 0, 0], ["B", "2d", "1/3", "2/3", 0.5]], "relaxed_in": "r²SCAN", "starting_structure": "a measured one from the Crystallography Open Database"}, "values": {"replaces": "Sc", "heat_of_solution_from_its_element_eV": -0.19, "chemical_potential_of_the_replaced_atom_for_that_heat_from_its_element_eV": -2.66, "heat_of_solution_at_saturation_eV": 0.58, "change_of_volume_Å3_per_solute_atom": -5.0, "strongest_binding_with_a_neighbouring_vacancy_that_is_not_rare_at_that_chemical_potential_eV": 0.22, "that_vacancy_is_of": "Sc"}, "ground_state": {"method": "r²SCAN", "program": "dft", "energy_above_hull_meV_per_atom": 0, "magnetic_order": "none"}, "notes_on_the_results": {"notes": ["Its heat of solution on Sc is −0.19 eV, counted from fcc Al (space group Fm-3m), so dissolving it gives off heat. That is for the growth of the host that favours the solute most, with a chemical potential, counted from the element at 0 K, of −2.66 eV for Sc, in equilibrium with solid ScB₁₂ from the Materials Project. The heat would be 1.84 eV on B, in the growth that favours each. So those differences needn't be site preferences. The Al prefers the site of Sc to that of B by 3.36 eV where the host is grown poorest in Sc, and the site of B to that of Sc by 0.63 eV where it is poorest in B. At saturation the heat on Sc is 0.58 eV, with chemical potentials, counted from the elements at 0 K, of −0.01 eV for Al and −1.90 eV for Sc, in equilibrium with solid Sc₂AlB₆ from OQMD. That heat depends on how stable solid Sc₂AlB₆ really is, for which only a predicted structure was used. The higher the heat at saturation, the less dissolves.", "With the Al on Sc, relaxing moves the nearest atoms: 12 B by under 0.01 Å. The Al stays on the site, and as nearest neighbours has 12 B at 2.53 Å. By the cell's stress and the host's bulk modulus, each atom of Al would shrink the crystal by 5.0 Å³, or 50% of a mean atom's volume. For the fixed cell's strain, 0.01 eV has been taken off its energy there. This state has no moments, and no run started with one on the solute.", "On B the Al would change the volume by +12.9 Å³, and has 3 B at 2.01 Å.", "Its binding energy with a vacancy of Sc at 3.53 Å is 0.22 eV, so they attract. There the Al, which is on Sc, moves 0.05 Å towards the empty site. With other neighbours it is 0.21 eV for B at 2.53 Å and 0.12 eV for Sc at 3.14 Å. Each is counted from the solute and the vacancy in cells of their own, with every cell corrected for its strain. A lone vacancy takes 2.55 eV on Sc and 3.43 eV on B, in the growth for which the heat of solution is given. A kind that takes over 0.3 eV more than the cheapest is rare, and its binding doesn't count.", "No site between the atoms was calculated. Each cell was relaxed again after the Al, or a lone vacancy's neighbour, had been pushed 0.3 Å off its place, so that no symmetry could hold it. That gained no more than 0.02 eV. A lower form may still have been missed. Zero-point motion and the entropy of vibrations are left out."]}, "run_times": {"this_property": ["Choice of a supercell: 3 s on 16 vCPUs (Intel Xeon).", "r²SCAN single point, 3 runs (3 atoms, 18×18×18 k-mesh): 8 s each on 4 vCPUs (AMD EPYC), summing to 24 s.", "r²SCAN single point, 14 runs: from 22 s (80 atoms, 3×3×3 k-mesh, spin-polarised) to 2.6 min (80 atoms, 6×6×6 k-mesh) on 16 vCPUs (AMD EPYC), summing to 13 min.", "r²SCAN relaxation in a fixed cell, 21 runs (3×3×3 k-mesh): from 15 s (81 atoms, 4 steps) to 64 s (80 atoms, 5 steps) on 16 vCPUs (AMD EPYC), summing to 13 min.", "Together these used 6.9 vCPU-hours.", "Its runs, timed or not, include those on the perfect crystal, but not any shared ones behind its elements' energies and its competing phases."]}}